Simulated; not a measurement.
{"formula": "Cr3TeI6Cl", "space_group": "P3m1", "property": "magnetic ground state among collinear orders", "method": {"name": "r²SCAN+U+rVV10 (U = 1 eV on Cr)", "program": "dft", "known_error": "On oxides and halides with a U in our tests, it told rightly whether a magnet has a net moment or is an antiferromagnet in 158 of 184, missed measured ordered moments by 0.3 μB on average, and gave an order to 10 of 11 that really have none. Its competing phases and elements may have used any of our builds. Put on one zero, their energies agreed within 0.13 meV per atom in nine of ten, but about one magnetic run in fifty ended in another state."}, "notes": ["The moments are spins alone, and a site's is that within a sphere whose radius is about 0.4 of its atom's shortest bond.", "A label such as I1 counts that element's sites, in the structure's order.", "The values with spin–orbit coupling rest on a further run, with no atom moved and the spins started along c. All the others leave it out.", "In our tests on five chlorides and bromides, the gap in r²SCAN with a U was up to 1.5 eV too narrow.", "With spin–orbit coupling a gap in r²SCAN+U+rVV10 is usually too narrow, so it needn't be nearer the real one than the gap without."], "caution": "Some of these results are doubtful; see the notes after them.", "structure": {"cell": {"a": 7.804, "c": 6.485}, "sites": [["Cr", "3d", 0.1695, 0.8305, 0], ["Te", "1a", 0, 0, 0.226], ["I", "3d", 0.4975, 0.5025, 0.2493], ["I", "3d", 0.8353, 0.1647, 0.7586], ["Cl", "1b", "1/3", "2/3", 0.8039]], "relaxed_in": "r²SCAN+U+rVV10 (U = 1 eV on Cr)", "starting_structure": "a calculated one, made by putting other elements into a structure from the Materials Project or the Crystallography Open Database and relaxing it with the learned potential PET-OMat"}, "values": {"magnetic_order": "antiferromagnetic", "kind_of_order_is_decided_in_this_method": true, "net_moment_μB_per_formula_unit": 0.0, "site_moments_μB": {"Cr": [3.2, -3.2], "Te": [0.37, -0.37], "I1": [0.1, -0.1, 0.0], "I2": [0.11, -0.11]}, "with_spin_orbit": {"sizes_of_spin_moments_μB": {"Cr": 3.21, "Te": 0.36}}, "without_it_on_the_same_k_points": {"sizes_of_spin_moments_μB": {"Cr": 3.2, "Te": 0.37}}, "list_of_orders": [{"order": "the ground state's order (spins opposed in 2/3 of the Cr–Cr pairs at 3.85 Å, none at 3.97 Å and none at 6.47 Å)", "energy_meV_per_magnetic_atom": -0.4}, {"order": "parallel spins", "energy_meV_per_magnetic_atom": 0}, {"order": "spins opposed in none of the Cr–Cr pairs at 3.85 Å, none at 3.97 Å and all at 6.47 Å", "energy_meV_per_magnetic_atom": 2.3}, {"order": "spins opposed in 2/3 of the Cr–Cr pairs at 3.85 Å, none at 3.97 Å and all at 6.47 Å", "energy_meV_per_magnetic_atom": 6.4}]}, "ground_state": {"method": "r²SCAN+U+rVV10", "program": "dft", "energy_above_hull_meV_per_atom": 27}, "notes_on_the_results": {"notes": ["By their coarse meshes of k-points, the list's energies can be several meV off.", "Spins are opposed in 2/3 of the Cr–Cr pairs at 3.84 Å and in none at 3.97 Å. The spins form (100) layers 3.4 Å apart, two up and two down.", "This is the lowest state found from 13 collinear starts. The list's distances and energies, per Cr, are from rougher runs with fewer k-points, on the structure relaxed from parallel spins. With the two compared states relaxed and with the full k-points, this state lies 1.2 meV per Cr below parallel spins. The list leaves out further states, from +55 up.", "In its magnetic order, a distortion strains the crystal by up to 0.4% and shifts atoms by up to 0.02 Å, which is averaged out in the structure that is given.", "The ground state's band edges weren't searched for again with spin–orbit coupling, so its gap with that may be too wide."]}}